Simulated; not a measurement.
{"formula": "Sc4Zn3Sn", "space_group": "R-3m", "property": "electric field gradients and quadrupole couplings", "method": {"name": "r²SCAN", "program": "dft", "known_error": "In our tests on 74 crystals, 83 quadrupole couplings of various elements lay typically 10% from the measured ones, and within 25% four times in five, though small ones can be far off."}, "notes": ["The gradients are for atoms at rest. Vzz is the tensor's principal value of largest size. A coupling is the size of eQVzz/h, for the isotope's tabulated quadrupole moment Q (Stone, IAEA, INDC(NDS)-0833, 2021). A site's number counts its element's sites in the structure's order.", "Spin–orbit coupling is left out, which can move the gradients at and beside Sn. In our tests it moved some heavy elements' by next to nothing, and Bi's in Bi₂Se₃ by over half."], "caution": "Some of these results are doubtful; see the notes after them.", "structure": {"cell": {"a": 4.777, "c": 23.621}, "sites": [["Sc", "6c", 0, 0, 0.1204], ["Sc", "6c", 0, 0, 0.3713], ["Zn", "3a", 0, 0, 0], ["Zn", "6c", 0, 0, 0.254], ["Sn", "3b", 0, 0, 0.5]], "relaxed_in": "r²SCAN", "starting_structure": "a calculated one from the Alexandria database"}, "values": {"sites": {"Sc1": {"Vzz_1e21_V_per_m2": -0.62, "asymmetry": 0.0, "Vzz_axis": "along c (towards a neighbouring Zn)", "isotope": "45Sc", "quadrupole_coupling_size_MHz": 3.3, "highest_NQR_line_MHz": 0.708}, "Sc2": {"Vzz_1e21_V_per_m2": 1.01, "asymmetry": 0.0, "Vzz_axis": "along c (along its bonds to Sn and Zn)", "isotope": "45Sc", "quadrupole_coupling_size_MHz": 5.4, "highest_NQR_line_MHz": 1.16}, "Zn1": {"Vzz_1e21_V_per_m2": 0.32, "asymmetry": 0.0, "isotope": "67Zn", "quadrupole_coupling_size_MHz": 0.934, "highest_NQR_line_MHz": 0.28}, "Zn2": {"Vzz_1e21_V_per_m2": 1.67, "asymmetry": 0.0, "isotope": "67Zn", "quadrupole_coupling_size_MHz": 4.94, "highest_NQR_line_MHz": 1.48}, "Sn": {"Vzz_1e21_V_per_m2": 1.16, "asymmetry": 0.0}}}, "ground_state": {"method": "r²SCAN", "program": "dft", "energy_above_hull_meV_per_atom": 54, "magnetic_order": "none"}, "notes_on_the_results": {"notes": ["At Zn1, Zn2 and Sn, a coarser mesh of k-points may change the gradient by up to a quarter, or by 0.04 × 10²¹ V/m² where it is small."]}, "run_times": {"this_property": ["r²SCAN single point with electric field gradients, 2 runs (8 atoms): 8 s (1,323 k-points) and 14 s (2,916 k-points) on 16 vCPUs (AMD EPYC)."]}}